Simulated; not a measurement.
{"formula": "Ca3N2", "space_group": "R-3c", "property": "point defect", "of": {"defect": "Na on Ca's site"}, "method": {"name": "HSE06 supercell at one k-point, with the atoms held where r²SCAN left them after a search in PBEsol, and corrected for its size", "program": "VASP 6.6.1, with our DFT code for the band gap and the permittivities, and pydefect 0.10.1 for the correction", "known_error": "Only two deep acceptors' levels were checked, which were 0.06 and 0.13 eV deeper than measured; it binds localised holes less deeply than our study in r²SCAN, by up to 2 eV in the widest gaps."}, "notes": ["Charges from +3 to −1 were calculated, in a supercell of 60 atoms whose images lie 10.9 Å apart. There, at one mean-value k-point, away from Γ, VASP relaxed 17 defect structures with PBEsol, and then, with r²SCAN, the best at each charge that the defect held. A relaxation stops, often at its first step in the second functional, once it is predicted to gain under 4 meV more in the first or 8 meV in the second, and that gain is counted. One that runs out of steps may have up to 50 meV left. The size correction (after Kumagai and Oba) uses a static permittivity of 13 to 20 by axis.", "Only the nearest neighbours are listed, so longer bonds may be left out.", "The remaining notes are on the crystal's structure and ground state.", "A real form can lie above another if it is made at high pressure or temperature. DFT can also misrank two forms, as r²SCAN puts rutile above anatase, and hcp Co above bcc.", "The gap in r²SCAN is typically 20 to 30% too narrow, by our tests."], "caution": "Some of these results are doubtful; see the notes after them.", "structure": {"cell": {"a": 6.162, "c": 16.507}, "sites": [["Ca", "18e", 0.2991, 0, 0.25], ["N", "12c", 0, 0, 0.1461]], "relaxed_in": "r²SCAN", "starting_structure": "a calculated one from the Materials Project"}, "values": {"host_band_gap_eV": 1.72, "stable_charges": null, "transition_levels": [{"charges": "+2/0", "above_valence_band_eV": null, "below_conduction_band_eV": null}, {"charges": "0/-1", "above_valence_band_eV": 0.46, "below_conduction_band_eV": 1.25}]}, "ground_state": {"method": "r²SCAN", "program": "our DFT code", "energy_above_hull_meV_per_atom": 17, "magnetic_order": "none"}, "notes_on_the_results": {"notes": ["VASP then ran HSE06 on five of the defect's structures and on the perfect cell, with the atoms held. Those are the states that were stable in r²SCAN or might become so, and the hybrid hasn't tested any other charge. The valence-band top is the perfect cell's highest level, moved by r²SCAN's step from its k-point to the true top, and the gap of 1.7 eV is HSE06's by our DFT code.", "The study in r²SCAN has these doubts. The closed shell at a charge of +1 came out unstable beside a stable open one, from whose structure it wasn't started. So a lower form or spin of it may have been missed, and its energy and levels aren't settled. The hybrid ran only on its structures, so a level beside a charge of +1 isn't settled here either.", "As the Fermi level rises through the gap, the defect's charge seems to go from +2 to 0, then −1. (+2/0) isn't settled, and came out 0.40 eV above the valence-band top and 1.31 eV below the conduction-band bottom. It takes more than one electron at once (negative U), and there the charge +1 lies 0.54 eV higher. (0/−1) lies 0.46 eV above the valence-band top and 1.25 eV below the conduction-band bottom.", "Counting from the valence-band top, the study from r²SCAN's energies, in the same gap, has (+2/0) at 0.34 eV; (0/−1) at 0.46 eV. That study's energy at a charge of 0 isn't plain r²SCAN's, whose self-interaction tends to spread a carrier. The trapped hole's energy is taken from its orbital, as calculated in the same structure without that carrier. Not all of that study's levels are settled.", "At a charge of −1, it has 4 N at 2.49 to 2.71 Å, where Ca had 4 N at 2.40 to 2.52 Å. At a charge of 0, with one unpaired electron and 57% of the atoms' spin on one N, it has 4 N at 2.45 to 2.78 Å, where Ca had 4 N at 2.40 to 2.52 Å. At a charge of +2, with one unpaired electron and 87% of the atoms' spin on two N, it has 4 N at 2.25 to 2.44 Å, where Ca had 4 N at 2.40 to 2.52 Å, and lies 0.6 Å off the site, and 2 N atoms have moved 1.3 to 1.4 Å off their sites, and two N have formed a bond of 1.36 Å.", "At a charge of +2, HSE06 leaves a force of 1.0 eV/Å, net of any in the perfect cell, on an atom, so that state might gain up to some tenths of an eV by relaxing. With self-interaction taken out, the study in r²SCAN traps a hole 0.46 eV from the valence-band top, at a charge of 0. Methods can differ by half an eV or more on such a carrier, even on one structure.", "The remaining notes are on the crystal's structure and ground state.", "The crystal lies 17 meV per atom above another structure of this formula, one from the Materials Project in space group Ia-3."]}, "run_times": {"this_property": ["Our DFT code, r²SCAN single point (10 atoms, 4×4×4 k-mesh): 5 s on 4 vCPUs (Intel Xeon 6975P-C).", "Our DFT code, HSE06 single point with band energies (10 atoms, 108 k-points, bands at 1 k-point): 48 s on 16 vCPUs (Intel Xeon).", "Our DFT code, r²SCAN single point with band energies (10 atoms, 100 k-points, bands at 4 k-points): 6 s on 4 vCPUs (Intel Xeon).", "Our DFT code, r²SCAN DFPT Γ-point phonons, permittivity and Born charges with their ground state (10 atoms, 5×5×5 k-mesh, further k-points of its own for the field's response): 27 s on 16 vCPUs (AMD EPYC).", "pydefect, finite-size charge corrections, 25 runs: 2 to 5 s each on 4 vCPUs, summing to 63 s.", "Its runs, timed or not, include those on the perfect crystal, and the semilocal search for the defect's structures."]}}